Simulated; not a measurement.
{"material": "amorphous P₅Se₅₁S₄₄", "nominal_atomic_percent": {"P": 5.0, "S": 44.0, "Se": 51.0}, "how_its_cells_were_made": "A learned potential (a NEP) cooled 6 melts of about 100 atoms (starting temperature 1200 K) at 0.7 K/ps, under 0.3 GPa, and another, PET-MAD, annealed them. VASP, in r²SCAN+rVV10 without spin, then relaxed each glass's atoms and volume at 0 K. The melts were cooled under a load, which was chosen to bring six trial glasses near their measured densities. So fast a quench leaves more disorder than a real glass has, and the composition may really crystallise or unmix.", "cell": "Number 1 of 6. One cell's values scatter about the glass's.", "atoms_in_the_cell": {"P": 4, "S": 43, "Se": 50}, "structure": {"method": "A learned potential's quench, last relaxed in r²SCAN+rVV10 by our DFT code.", "cubic_cell_side_angstrom": 14.102, "positions_angstrom": {"P": [[9.85, 11.7, 9.3], [4.09, 13.78, 13.66], [8.19, 6.84, 3.74], [6.87, 1.98, 5.09]], "S": [[3.05, 3.06, 11.99], [8.97, 6.08, 1.91], [8.06, 8.5, 12.75], [9.95, 0.55, 4.88], [2.87, 7.13, 5.08], [10.06, 7.1, 4.82], [2.57, 11.97, 3.4], [7.47, 8.8, 3.61], [7.25, 6.58, 7.34], [7.96, 11.19, 0.94], [10.03, 3.4, 12.97], [12.14, 1.49, 7.28], [2.99, 4.6, 2.97], [13.07, 13.05, 3.21], [4.14, 13.08, 10.63], [0.24, 8.8, 4.66], [7.37, 9.5, 9.56], [8.35, 3.48, 5.28], [2.31, 13.73, 4.41], [11.62, 11.9, 10.54], [2.2, 6.51, 3.24], [1.42, 8.34, 13.33], [7.97, 0.22, 4.49], [13.39, 3.16, 0.36], [4.8, 7.73, 4.96], [9.89, 8.97, 5.65], [5.48, 2.36, 3.8], [3.75, 0.65, 1.34], [6.04, 8.36, 12.74], [9.65, 1.69, 13.99], [4.62, 11.82, 0.14], [8.81, 3.41, 7.34], [12.11, 3.26, 6.27], [0.76, 13.99, 0.14], [13.16, 12.43, 9.3], [13.71, 7.14, 7.8], [7.78, 11.77, 11.9], [8.31, 1.51, 7.84], [10.79, 1.48, 3.27], [9.44, 9.68, 9.72], [8.31, 12.85, 10.29], [13.91, 4.86, 1.38], [6.28, 2.46, 13.73]], "Se": [[10.45, 6.18, 9.1], [12.27, 5.63, 2.63], [3.74, 6.09, 8.08], [0.8, 13.35, 5.99], [1.75, 1.69, 0.86], [10.7, 6.34, 11.47], [5.9, 11.96, 7.36], [5.67, 5.89, 6.21], [5.07, 6.74, 9.74], [8.6, 6.31, 12.41], [10.04, 12.29, 7.32], [5.73, 11.8, 5.07], [13.88, 10.53, 8.4], [2.07, 1.44, 8.51], [1.47, 4.65, 12.03], [5.38, 8.0, 0.73], [12.5, 9.3, 12.45], [3.71, 4.7, 0.92], [4.43, 10.92, 10.87], [3.26, 9.82, 9.18], [1.09, 9.57, 10.08], [5.82, 5.74, 1.11], [1.47, 4.12, 6.09], [13.54, 6.92, 5.62], [13.8, 3.17, 4.86], [10.82, 1.15, 10.45], [4.22, 3.21, 10.11], [3.68, 10.61, 4.75], [13.47, 7.45, 13.57], [12.76, 1.92, 9.38], [9.29, 10.11, 3.86], [10.88, 7.05, 1.32], [11.8, 8.02, 8.51], [5.78, 0.68, 12.5], [5.96, 4.64, 10.65], [7.8, 1.99, 1.13], [12.75, 9.55, 3.4], [9.1, 12.43, 13.66], [6.17, 12.3, 1.67], [6.15, 1.62, 7.23], [1.27, 10.07, 0.5], [2.95, 2.38, 6.51], [12.06, 11.53, 4.49], [11.55, 13.96, 1.93], [6.65, 9.63, 7.53], [13.48, 3.65, 12.25], [2.18, 13.28, 7.88], [9.3, 2.87, 10.9], [2.26, 13.53, 12.38], [13.23, 11.01, 13.86]]}}, "density": {"method": "The volume that VASP's r²SCAN+rVV10 gave after the learned potential's quench.", "known_error": "It was about 4% under the measured density in 32 chalcogenide glasses and films.", "g_per_cm3": 3.23}, "thermal_conductivity": {"method": "Calculated by the harmonic theory of Allen and Feldman, in r²SCAN+rVV10 without spin, by our plane-wave PAW DFT code. That relaxed the cell's atoms again at its volume, to 0.003 eV/Å, and found its force constants by perturbation theory, at 300 eV and Γ. They were interpolated to 4×4×4 wavevectors, with the long-ranged forces of the Born charges. A mode's diffusivity sums its couplings to the others by the heat flux, and we gave that sum's delta function a Gaussian's standard deviation of 0.5 meV, which is four spacings of the lower half of the modes. The modes have Bose–Einstein statistics, and the structure is frozen at every temperature. Anharmonicity, the long free paths of sound waves, any electrons' heat and a film's interfaces are left out.", "known_error": "It usually reads low, and it failed its check on changes. For about 35 chalcogenide glasses and films at room temperature, it gave a median of about 0.75 of the measured value, and 0.6 to 1.15 for eight in ten. Most bulk selenides read about 0.7, as did Ge₂Sb₂Te₅, the best-measured film, while one laboratory's films and two Te-rich glasses mostly read high. It followed the changes among bulk Ge–Ga–Se glasses, but among like tellurides it did worse than assuming none. Other temperatures are unchecked, and many such glasses soften or crystallise below 600 K.", "at_300_k_w_per_m_k": 0.122, "along_x_y_and_z_at_300_k_w_per_m_k": [0.138, 0.11, 0.119], "by_temperature_w_per_m_k": {"100 K": 0.114, "150 K": 0.119, "200 K": 0.121, "250 K": 0.122, "300 K": 0.122, "400 K": 0.123, "500 K": 0.123, "600 K": 0.123}}, "dielectric_response": {"method": "Perturbation theory in r²SCAN+rVV10 by our DFT code, on one shifted k-point, with the ions' part from the harmonic modes at Γ. One soft mode can dominate that part in a cell.", "known_error": "These weren't checked against measurements, and defect levels in a quenched cell's gap can inflate them. In 99 chalcogenide cells the electronic constant was a median 6% above that of a method in VASP, and the static one 9%.", "electronic_dielectric_constant": 5.88, "static_dielectric_constant": 6.9, "mean_born_charges_e": {"P": 1.86, "S": -0.32, "Se": 0.12}}, "run_times": ["r²SCAN+rVV10 relaxation, perturbation theory with a field and Allen–Feldman sums in our DFT code (97 atoms): 670 s on 16 vCPUs (AMD EPYC)."]}